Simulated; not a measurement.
{"material": "amorphous Ge₁₆Se₅₀Te₃₄", "nominal_atomic_percent": {"Ge": 16.0, "Se": 50.0, "Te": 34.0}, "how_its_cells_were_made": "A learned potential (a NEP) cooled 6 melts of about 100 atoms (starting temperature 1200 K) at 0.7 K/ps, under 0.3 GPa, and another, PET-MAD, annealed them. VASP, in r²SCAN+rVV10 without spin, then relaxed each glass's atoms and volume at 0 K. The melts were cooled under a load, which was chosen to bring six trial glasses near their measured densities. So fast a quench leaves more disorder than a real glass has, and the composition may really crystallise or unmix.", "cell": "Number 3 of 6. One cell's values scatter about the glass's.", "atoms_in_the_cell": {"Ge": 16, "Se": 50, "Te": 34}, "structure": {"method": "A learned potential's quench, last relaxed in r²SCAN+rVV10 by our DFT code.", "cubic_cell_side_angstrom": 14.798, "positions_angstrom": {"Ge": [[0.93, 0.54, 5.42], [9.55, 13.93, 9.11], [12.83, 13.36, 10.54], [13.65, 10.28, 0.98], [7.9, 12.22, 6.58], [5.73, 9.42, 6.33], [14.08, 12.85, 3.35], [5.24, 3.63, 9.45], [1.62, 3.11, 14.05], [3.84, 3.27, 6.27], [14.58, 6.48, 11.1], [6.32, 14.15, 3.98], [0.37, 3.71, 4.26], [10.92, 1.52, 11.33], [9.4, 2.15, 14.55], [9.0, 0.71, 5.79]], "Se": [[4.18, 3.5, 3.96], [3.93, 5.65, 9.36], [0.22, 3.49, 6.66], [9.68, 13.25, 5.39], [10.51, 0.1, 0.25], [7.05, 10.87, 14.45], [10.85, 2.42, 9.11], [9.24, 14.61, 11.37], [1.04, 9.36, 0.56], [14.02, 7.32, 8.92], [0.11, 12.32, 10.14], [14.29, 3.83, 0.02], [10.66, 3.31, 12.86], [3.7, 13.25, 8.99], [12.49, 6.42, 12.24], [1.65, 7.73, 11.97], [5.51, 7.11, 5.79], [1.49, 0.87, 13.2], [0.41, 9.53, 6.34], [7.87, 10.13, 5.47], [12.59, 3.98, 9.22], [9.28, 5.04, 7.57], [7.64, 12.79, 2.58], [11.82, 13.68, 8.38], [8.45, 7.11, 0.62], [11.41, 11.73, 11.56], [3.39, 3.01, 0.75], [4.33, 14.35, 2.7], [7.3, 4.07, 10.59], [5.49, 9.61, 8.71], [8.25, 0.82, 8.05], [3.8, 2.08, 10.55], [10.87, 2.13, 5.41], [5.98, 3.09, 7.27], [0.68, 12.97, 5.27], [13.93, 1.36, 6.73], [13.07, 0.58, 11.76], [5.83, 13.32, 6.21], [8.28, 11.93, 8.91], [0.8, 1.6, 3.29], [2.99, 1.0, 6.59], [13.28, 10.59, 3.31], [13.14, 4.74, 3.45], [12.27, 14.4, 3.57], [2.45, 4.55, 12.34], [12.15, 8.87, 14.64], [7.31, 1.49, 4.29], [0.63, 13.28, 1.45], [0.62, 4.26, 10.88], [9.38, 3.59, 1.69]], "Te": [[0.21, 6.3, 0.13], [6.56, 11.81, 12.17], [6.99, 1.54, 13.87], [13.66, 12.57, 14.54], [11.73, 8.04, 6.28], [4.77, 8.37, 2.11], [11.86, 10.42, 7.62], [5.93, 7.44, 12.64], [4.96, 14.67, 10.8], [1.42, 14.26, 8.89], [11.29, 6.05, 10.0], [2.2, 8.84, 4.62], [8.56, 8.23, 11.39], [3.93, 10.91, 5.17], [2.35, 5.32, 3.68], [9.59, 4.27, 5.12], [3.65, 0.51, 14.55], [6.51, 4.25, 13.03], [8.92, 9.2, 2.0], [14.29, 6.87, 2.83], [4.01, 10.79, 12.1], [4.52, 6.51, 0.14], [10.15, 10.46, 14.66], [9.05, 7.41, 6.6], [2.72, 5.53, 7.05], [3.13, 12.39, 14.18], [1.37, 8.81, 8.6], [6.74, 7.47, 9.55], [5.37, 12.09, 1.45], [12.51, 1.04, 1.53], [12.41, 9.68, 10.31], [0.64, 9.93, 12.81], [6.79, 7.09, 3.58], [10.57, 5.68, 0.95]]}}, "density": {"method": "The volume that VASP's r²SCAN+rVV10 gave after the learned potential's quench.", "known_error": "It was about 4% under the measured density in 32 chalcogenide glasses and films.", "g_per_cm3": 4.84}, "thermal_conductivity": {"method": "Calculated by the harmonic theory of Allen and Feldman, in r²SCAN+rVV10 without spin, by our plane-wave PAW DFT code. That relaxed the cell's atoms again at its volume, to 0.003 eV/Å, and found its force constants by perturbation theory, at 300 eV and Γ. They were interpolated to 4×4×4 wavevectors. The long-ranged forces of the Born charges are left out in this cell, where the filled and empty levels at that k-point, which may be a defect's, lie within 0.5 eV, and the levels there are smeared by 0.05 eV. A mode's diffusivity sums its couplings to the others by the heat flux, and we gave that sum's delta function a Gaussian's standard deviation of 0.32 meV, which is four spacings of the lower half of the modes. The modes have Bose–Einstein statistics, and the structure is frozen at every temperature. Anharmonicity, the long free paths of sound waves, any electrons' heat and a film's interfaces are left out.", "known_error": "It usually reads low, and it failed its check on changes. For about 35 chalcogenide glasses and films at room temperature, it gave a median of about 0.75 of the measured value, and 0.6 to 1.15 for eight in ten. Most bulk selenides read about 0.7, as did Ge₂Sb₂Te₅, the best-measured film, while one laboratory's films and two Te-rich glasses mostly read high. It followed the changes among bulk Ge–Ga–Se glasses, but among like tellurides it did worse than assuming none. Other temperatures are unchecked, and many such glasses soften or crystallise below 600 K.", "at_300_k_w_per_m_k": 0.125, "along_x_y_and_z_at_300_k_w_per_m_k": [0.114, 0.137, 0.124], "by_temperature_w_per_m_k": {"100 K": 0.117, "150 K": 0.122, "200 K": 0.124, "250 K": 0.125, "300 K": 0.125, "400 K": 0.126, "500 K": 0.126, "600 K": 0.126}}, "run_times": ["r²SCAN+rVV10 relaxation, perturbation theory and Allen–Feldman sums in our DFT code (100 atoms): 2,829 s on 16 vCPUs (AMD EPYC)."]}